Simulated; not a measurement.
{"formula": "Nb2RuPd", "space_group": "P4/mmm", "property": "Mössbauer parameters", "of": {"nucleus": "99Ru"}, "method": {"name": "r²SCAN", "program": "dft", "known_error": "In our tests its isomer shifts missed 11 measured ones by 0.06 mm/s on average, of a range of 1.9."}, "notes": ["The parameters are for atoms at rest. Velocities are for the γ ray of 89.4 keV. The coupling is eQVzz, for the excited level's tabulated quadrupole moment Q of +231 mb (Stone, IAEA, INDC(NDS)-0833, 2021).", "The isomer shift is against Ru metal, from the density at the nucleus by a straight line that is fitted to the measured shifts of 11 sites. Four of those are complex ions, which we calculated in salts of our own choice. We haven't compared this nucleus's calculated couplings with measured ones."], "values": {"sites": {"Ru": {"isomer_shift_mm_per_s": 0.14, "quadrupole_coupling_mm_per_s": 0.59, "Vzz_1e21_V_per_m2": 7.64, "asymmetry": 0, "Vzz_axis": "along c"}}}, "structure": {"cell": {"a": 2.887, "c": 7.687}, "sites": [["Nb", "2g", 0, 0, 0.234], ["Ru", "1c", 0.5, 0.5, 0], ["Pd", "1d", 0.5, 0.5, 0.5]], "relaxed_in": "r²SCAN", "starting_structure": "a calculated one from the Alexandria database"}, "ground_state": {"method": "r²SCAN", "program": "dft", "energy_above_hull_meV_per_atom": 85, "magnetic_order": "none"}, "notes_on_the_results": {"notes": ["By Löwdin's projections, Ru's d orbitals hold 7.26 electrons, and dxy + dx²−y² − (dxz + dyz)/2 − dz² is +0.09, with z along the axis of Vzz. These counts move charge from anions to cations, so they compare only between sites with like neighbours, and to about 0.03 electron. A positive imbalance makes Vzz more positive, but uneven p orbitals, which aren't counted, often outweigh it."]}, "run_times": {"this_property": ["r²SCAN single point with electric field gradients (4 atoms, 15,680 k-points): 17 s on 16 vCPUs (AMD EPYC).", "r²SCAN single point with electric field gradients (4 atoms, 6,174 k-points): 27 s on 4 vCPUs (AMD EPYC).", "r²SCAN single point (4 atoms, 3,072 k-points): 22 s on 4 vCPUs (AMD EPYC).", "Together these used 7.8 vCPU-minutes."]}}